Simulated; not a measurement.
{"formula": "KAgPaSe4", "space_group": "P2_1/m", "property": "relaxed structure and formation energy", "method": {"name": "r²SCAN+rVV10", "program": "dft", "known_error": "On compounds of Pa to Cm in our tests, with or without rVV10, it missed over 50 measured formation enthalpies by 0.07 to 0.08 eV per atom and 147 volumes by 2.2% on average. Its competing phases and elements may have used any of our builds. Put on one zero, their energies agreed within 0.13 meV per atom in nine of ten, but about one magnetic run in fifty ended in another state."}, "notes": ["A learned potential took the relaxation's first steps, and DFT finished it. No distortion of lower symmetry was looked for, except any that an order of spins or orbitals brings, so the crystal may be unstable against one.", "The values with spin–orbit coupling rest on a further run, with no atom moved. All the others leave it out. With Pa to Cm we haven't tested the coupling's effect on the formation energy against measurement, and it can differ much between functionals and between programs.", "The hull is built from a list of measured and predicted phases of these elements, in the same method. Most of those were relaxed by a learned potential and then loosely by DFT, which in a few left the potential's cell as it was.", "In our tests the cohesive energies of 22 transition metals missed by 0.4 eV per atom on average, and a compound carries its elements' errors in proportion.", "In our tests the cohesive energies of Th to Cm missed by up to 1 eV per atom.", "The states at the Fermi level are averaged over about 0.1 eV.", "A label such as Se1 counts that element's sites, in the structure's order.", "The formation energy is relative to bcc K, fcc Ag, tetragonal Pa and trigonal Se.", "Our list of phases has no other structure of this formula, so none was compared.", "Few compounds of Pa have been made, so a missing competing phase is likelier than usual.", "Protactinium has no stable isotope, so this crystal is radioactive."], "values": {"formation_energy_eV_per_atom": -1.12, "energy_above_hull_meV_per_atom": 38, "cohesive_energy_eV_per_atom": 4.23, "band_gap_eV": 0.0, "states_at_fermi_level_per_eV_per_atom": 0.12, "unenhanced_sommerfeld_coefficient_mJ_per_K2_per_mol_of_atoms": 0.29, "density_g_per_cm3": 6.3, "volume_Å3_per_atom": 26.14, "magnetic_order": "none", "formation_energy_with_spin_orbit_eV_per_atom": -1.13, "band_gap_with_spin_orbit_eV": 0.0, "states_at_fermi_level_with_spin_orbit_per_eV_per_atom": 0.14, "dimensions_of_bonding": 3, "is_polar": false, "nearest_neighbours_Å": {"Ag–Se": 2.49, "Pa–Se": 2.72, "K–Se": 3.24}, "neighbours": {"K": "8 Se (6 at 3.24 to 3.41 and 2 at 3.95 Å) and 3 Ag (2 at 3.68 and 1 at 3.77 Å)", "Ag": "4 Se (1 at 2.49, 2 at 2.61 and 1 at 2.64 Å) and 1 Pa at 3.26 Å [AgSe₄, with angles of 72, 95, 112 and 135°]", "Pa": "8 Se at 2.72 to 3.11 Å and 1 Ag at 3.26 Å", "Se1": "1 Ag at 2.64 Å, 3 Pa (1 at 2.89 and 2 at 3.11 Å) and 1 K at 3.30 Å", "Se2": "1 Ag at 2.49 Å, 1 Pa at 2.72 Å and 3 K (2 at 3.24 and 1 at 3.25 Å)", "Se3": "1 Ag at 2.61 Å, 2 Se at 2.71 and 3.07 Å, 2 Pa at 2.92 and 2.99 Å and 2 K at 3.41 and 3.95 Å"}, "lowest_mixture_of_other_formulas": [{"formula": "PaSe3", "space_group": "P2_1/m", "share_of_atoms": 0.381, "formation_energy_eV_per_atom": -1.356, "structure_is_by_analogy": true}, {"formula": "K3PaSe4", "space_group": "P2/c", "share_of_atoms": 0.381, "formation_energy_eV_per_atom": -1.612, "structure_is_by_analogy": true}, {"formula": "Ag2Se", "space_group": "P2_12_12_1", "share_of_atoms": 0.191, "formation_energy_eV_per_atom": -0.125, "structure_is_from": "the Materials Project"}, {"formula": "AgSe2", "space_group": "Pa-3", "share_of_atoms": 0.048, "formation_energy_eV_per_atom": -0.088, "structure_is_by_analogy": true}], "energy_above_that_mixture_meV_per_atom": 38}, "structure": {"cell": {"a": 7.266, "b": 5.778, "c": 9.468, "beta": 112.96}, "sites": [["K", "2e", 0.1983, 0.25, 0.4506], ["Ag", "2e", 0.0476, 0.25, 0.7888], ["Pa", "2e", 0.7127, 0.25, 0.9389], ["Se", "2e", 0.1438, 0.25, 0.0876], ["Se", "2e", 0.6788, 0.25, 0.6421], ["Se", "4f", 0.3429, 0.5158, 0.7994]], "relaxed_in": "r²SCAN+rVV10", "before_relaxation": {"source": "a calculated one from the Alexandria database", "space_group": "P2_1/m", "cell": {"a": 7.378, "b": 5.779, "c": 9.788, "beta": 110.01}, "sites": [["K", "2e", 0.236, 0.25, 0.4631], ["Ag", "2e", 0.0604, 0.25, 0.7948], ["Pa", "2e", 0.7204, 0.25, 0.9447], ["Se", "2e", 0.1376, 0.25, 0.0824], ["Se", "2e", 0.7016, 0.25, 0.6587], ["Se", "4f", 0.3609, 0.5136, 0.8104]]}}, "notes_on_the_results": {"notes": ["Through its 4 Se, Ag shares edges with 4 Pa. Through its 8 Se, Pa shares edges with 4 Ag and 4 Pa, and corners with 2 Pa. That count leaves out K.", "No lower state came from starting with parallel spins.", "Its electrons could fill whole bands, but these overlap the next by at least 1.48 eV."]}, "run_times": {"relaxation_and_ground_state": ["The learned potential PET-MAD, first guess at the structure, which DFT may not use (14 atoms): 18 s on 4 vCPUs (AMD EPYC).", "r²SCAN+rVV10 single point (14 atoms, 24 k-points, spin-polarised): 29 s on 4 vCPUs (Intel Xeon).", "r²SCAN+rVV10 single point, 4 runs (14 atoms): from 9 s (100 k-points, light settings) to 28 s (270 k-points) on 16 vCPUs (Intel Xeon), summing to 77 s.", "r²SCAN+rVV10 relaxation (14 atoms, 100 k-points, 8 steps): 35 s on 16 vCPUs (Intel Xeon).", "r²SCAN+rVV10 single point with band energies (14 atoms, 144 k-points, bands at 198 k-points): 29 s on 16 vCPUs (Intel Xeon).", "r²SCAN+rVV10 single point with density of states (14 atoms, 60 k-points, 480-point k-mesh for the density of states): 20 s on 16 vCPUs (Intel Xeon).", "r²SCAN+rVV10+SOC single point with density of states (14 atoms, 60 k-points, 480-point k-mesh for the density of states): 85 s on 16 vCPUs (AMD EPYC).", "Together these used 69 vCPU-minutes."]}}